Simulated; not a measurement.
{"formula": "CuMgO2", "space_group": "Cmme", "property": "effective masses", "method": {"name": "r²SCAN without spin–orbit coupling or phonons, as the bare bands' conductivity masses, averaged over each edge's carriers at 300 K", "program": "The DFT code and BoltzTraP2 26.3.1", "known_error": "We have no test on magnets, whose masses depend strongly on the functional."}, "notes": ["A carrier's mass is the harmonic mean over directions.", "The distance to the next band is the least at one k-point, among the states within 0.1 eV of the edge.", "The moments are held in their order, which a real crystal may have lost at 300 K. Another order, even of nearly the same energy, can halve or double a heavy mass.", "The remaining notes are on the crystal's structure and ground state.", "r²SCAN can choose the wrong magnetic order, or give one to a crystal that really has none."], "caution": "Some of these results are doubtful; see the notes after them.", "structure": {"cell": {"a": 6.069, "b": 8.147, "c": 3.05}, "sites": [["Cu", "4e", 0.25, 0.25, 0], ["Mg", "4d", 0, 0, 0.5], ["O", "4a", 0.25, 0, 0], ["O", "4g", 0, 0.25, 0.4015]], "relaxed_in": "r²SCAN", "starting_structure": "a calculated one from the Materials Project"}, "values": {"electron_mass_mₑ": 1.1, "electron_masses_by_direction_mₑ": {"along b": 0.59, "along a": 1.3, "along c": 3.2}, "electron_density_of_states_mass_mₑ": 2.4, "effective_density_of_conduction_states_at_300_K_per_cm3": 9.4e+19, "distance_to_the_next_conduction_band_of_its_spin_eV": 0.0, "hole_mass_mₑ": 1.2, "hole_masses_by_direction_mₑ": {"along a": 0.62, "along c": 1.1, "along b": 26}, "hole_density_of_states_mass_mₑ": 1.8, "effective_density_of_valence_states_at_300_K_per_cm3": 6.3e+19, "distance_to_the_next_valence_band_of_its_spin_eV": 0.6}, "ground_state": {"method": "r²SCAN", "program": "dft", "energy_above_hull_meV_per_atom": 38, "magnetic_order": "antiferromagnetic"}, "notes_on_the_results": {"notes": ["The gap of these bands, 0.52 eV, is well under HSE06's, 3.03, but HSE06 can overstate the gaps of such compounds, so either may be the nearer.", "The magnetic cell is twice as large as the crystal's primitive cell. That folds the bands, so the next band can be the same one, brought from another wavevector.", "The remaining notes are on the crystal's structure and ground state.", "Learned potentials relaxed some other structures of this formula and put them higher, and DFT didn't calculate them, so one may still be lower.", "Without a U, the gap in r²SCAN of a compound with moments on an open d shell can be several times too narrow."]}, "run_times": {"this_property": ["r²SCAN single point with band energies, 6 runs (16 atoms, 270 k-points, spin-polarised): from 27 s (bands at 250 k-points) to 57 s (bands at 320 k-points) on 16 vCPUs, summing to 3.7 min.", "BoltzTraP2, band interpolation and Boltzmann transport (16 atoms, 6 bands, 680 irreducible k-points): 36 s on 4 vCPUs (AMD EPYC).", "Together these used 61 vCPU-minutes."]}}